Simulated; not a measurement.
{"formula": "Zr2IrSi", "space_group": "Amm2", "property": "relaxed structure and formation energy", "method": {"name": "r²SCAN", "program": "dft", "known_error": "On alloys and other crystals with few anions or none in our tests, it missed measured formation enthalpies by 0.05 eV per atom and volumes by 1.5% on average. Its competing phases and elements may have used any of our builds. Put on one zero, their energies agreed within 0.13 meV per atom in nine of ten, but about one magnetic run in fifty ended in another state."}, "notes": ["A learned potential took the relaxation's first steps, and DFT finished it. No distortion of lower symmetry was looked for, except any that an order of spins or orbitals brings, so the crystal may be unstable against one.", "The values with spin–orbit coupling rest on a further run, with no atom moved. All the others leave it out.", "The hull is built from a list of measured and predicted phases of these elements, in the same method. Most of those were relaxed by a learned potential and then loosely by DFT, which in a few left the potential's cell as it was.", "In our tests the cohesive energies of 22 transition metals missed by 0.4 eV per atom on average, and a compound carries its elements' errors in proportion.", "The states at the Fermi level are averaged over about 0.1 eV.", "A label such as Zr1 counts that element's sites, in the structure's order.", "The formation energy is relative to ω-Zr (lower in r²SCAN than its usual form), fcc Ir and diamond Si.", "Our list of phases has no other structure of this formula, so none was compared."], "structure": {"cell": {"a": 3.918, "b": 3.738, "c": 10.125}, "sites": [["Zr", "2a", 0, 0, 0], ["Zr", "2b", 0.5, 0, 0.2853], ["Ir", "2a", 0, 0, 0.7282], ["Si", "2b", 0.5, 0, 0.5652]], "relaxed_in": "r²SCAN", "before_relaxation": {"source": "a calculated one from the Alexandria database", "space_group": "Amm2", "cell": {"a": 3.972, "b": 3.711, "c": 10.147}, "sites": [["Zr", "2a", 0, 0, 0], ["Zr", "2b", 0.5, 0, 0.2882], ["Ir", "2a", 0, 0, 0.7256], ["Si", "2b", 0.5, 0, 0.5649]]}}, "values": {"formation_energy_eV_per_atom": -0.952, "energy_above_hull_meV_per_atom": 59, "cohesive_energy_eV_per_atom": 6.74, "band_gap_eV": 0.0, "states_at_fermi_level_per_eV_per_atom": 0.69, "unenhanced_sommerfeld_coefficient_mJ_per_K2_per_mol_of_atoms": 1.63, "density_g_per_cm3": 9.02, "volume_Å3_per_atom": 18.53, "magnetic_order": "none", "formation_energy_with_spin_orbit_eV_per_atom": -0.954, "band_gap_with_spin_orbit_eV": 0.0, "states_at_fermi_level_with_spin_orbit_per_eV_per_atom": 0.67, "dimensions_of_bonding": 3, "is_polar": true, "nearest_neighbours_Å": {"Ir–Si": 2.56, "Zr–Ir": 2.75}, "neighbours": {"Zr1": "3 Ir (1 at 2.75 and 2 at 2.97 Å), 4 Si at 2.79 Å and 8 Zr (4 at 3.47, 2 at 3.49 and 2 at 3.74 Å)", "Zr2": "4 Ir at 2.77 Å, 3 Si (1 at 2.83 and 2 at 2.91 Å) and 8 Zr (4 at 3.47, 2 at 3.49 and 2 at 3.74 Å)", "Ir": "2 Si at 2.56 Å and 7 Zr (1 at 2.75, 4 at 2.77 and 2 at 2.97 Å)", "Si": "2 Ir at 2.56 Å and 7 Zr (4 at 2.79, 1 at 2.83 and 2 at 2.91 Å)"}, "shortest_distances_of_other_pairs_Å": {"Ir–Ir": 3.74, "Si–Si": 3.74}, "lowest_mixture_of_other_formulas": [{"formula": "Zr3Si2", "space_group": "P4/mbm", "share_of_atoms": 0.417, "formation_energy_eV_per_atom": -0.928, "structure_is_from": "the Materials Project"}, {"formula": "ZrIr", "space_group": "Cmcm", "share_of_atoms": 0.333, "formation_energy_eV_per_atom": -0.972, "structure_is_from": "the Materials Project"}, {"formula": "ZrIrSi", "space_group": "Pnma", "share_of_atoms": 0.25, "formation_energy_eV_per_atom": -1.2, "structure_is_from": "the Materials Project"}], "energy_above_that_mixture_meV_per_atom": 59}, "notes_on_the_results": {"notes": ["No lower state came from starting with parallel or opposed spins."]}, "run_times": {"relaxation_and_ground_state": ["The learned potential PET-MAD, first guess at the structure, which DFT may not use (4 atoms): 12 s on 4 vCPUs (AMD EPYC).", "r²SCAN single point, 9 runs: from 6 s (4 atoms, 120 k-points, spin-polarised) to 23 s (8 atoms, 240 k-points, spin-polarised, light settings) on 4 vCPUs (AMD EPYC), summing to 1.9 min.", "r²SCAN single point, 2 runs (8 atoms, 270 k-points, spin-polarised, light settings): 9 to 10 s each on 16 vCPUs (AMD EPYC).", "r²SCAN relaxation (4 atoms, 480 k-points, 6 steps): 15 s on 4 vCPUs (AMD EPYC).", "r²SCAN relaxation (4 atoms, 2,880 k-points, 5 steps): 20 s on 16 vCPUs (AMD EPYC).", "r²SCAN single point with band energies (4 atoms, 576 k-points, bands at 481 k-points): 25 s on 4 vCPUs (AMD EPYC).", "r²SCAN single point with density of states (4 atoms, 1,944 k-points): 22 s on 4 vCPUs (AMD EPYC).", "r²SCAN+SOC single point with density of states (4 atoms, 1,944 k-points): 22 s on 16 vCPUs (AMD EPYC).", "Together these used 29 vCPU-minutes."]}}